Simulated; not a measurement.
{"material": "amorphous Ge₃₇Se₅₇Te₆", "family": "selector and phase-change alloys", "design": {"base": "Se", "second": "Ge", "second_percent": 37, "third": "Te", "third_percent": 6, "fourth": null, "fourth_percent": 0}, "nominal_atomic_percent": {"Ge": 37.0, "Se": 57.0, "Te": 6.0}, "method": "One cell of this glass, which learned potentials quenched from the melt and DFT then relaxed. One cell's values scatter about the glass's. The melts were cooled under a load, which was chosen to bring six trial glasses near their measured densities. So fast a quench leaves more disorder than a real glass has, and the composition may really crystallise or unmix. VASP then calculated the cells in r²SCAN+rVV10 at one k-point, without spin. A cell counts as relaxed if no force is over 0.15 eV/Å. A learned potential proposes how the ions follow a strain or a field, and directions in which it slides are pinned. That can leave one cell's modulus a fifth too high. The moduli are Voigt's averages, an upper bound. Neighbours are counted within 0.4 Å of the sum of their covalent radii but not across four-membered rings, and their means are over the atoms. The mean bond length averages each kind of bond's median. The formation energy is from the elements' crystals and molecules, whose runs had their own cutoff and k-meshes, with no correction. The electrons' responses are plain r²SCAN's. The spectrum is of independent electrons on a finer mesh, with the empty bands raised by HSE06's shift. Tauc's line is fitted where α is 100,000 to 400,000 per cm. The index is at 1550 nm, from that spectrum alone. The index leaves out the defects' absorption, below the Tauc gap or under 0.25 eV in r²SCAN. A nearly gapless cell's index can be a fifth from the others'.", "check_against_measurements": {"summary": "Against measurements on chalcogenide films and glasses, this method's mean error, and its root-mean-square error in a change, were: density 3% low and 4% (32 cases, and 1 with no value); Young's modulus 14% low and 20% (32 cases); index 7% high and 11% (18 cases); dielectric constant κ 4% high and 24% (8 cases, and 2 with no value); Tauc gap 22% low and 29% (27 cases). Over amorphous materials of all sorts, they were 1% high and 2% for 50 bond lengths, and 1% high and 13% for 53 coordination numbers. Between like materials the Tauc gap did no better than predicting no change. There were too few cases to judge dielectric constant κ. No formation energy or thermal conductivity was compared.", "properties": {"density": {"bar": "met", "least_change_taken_as_resolved": "10%"}, "Young's modulus": {"bar": "missed, with an error in a change of 20%, against a bar of 13% and 44% for predicting no change", "least_change_taken_as_resolved": "22%"}, "refractive index": {"bar": "missed, with an error in a change of 11%, against a bar of 3.5% and 22% for predicting no change", "least_change_taken_as_resolved": "13%"}, "mean bond length": {"bar": "missed, with an error in a change of 2.7% among films, against a bar of 2% and 22% for predicting no change", "least_change_taken_as_resolved": "4%"}, "mean coordination number": {"bar": "missed, with an error in a change of 13% (15% among films), against a bar of 10% and 69% for predicting no change", "least_change_taken_as_resolved": "17%"}}, "failed": {"Tauc gap, between like materials": "an error in a change of 29%, against a bar of 9% and 24% for predicting no change"}}, "atoms_in_the_cell": {"Ge": 37, "Se": 57, "Te": 6}, "density_g_per_cm3": 4.291, "youngs_modulus_gpa": 17.935, "mean_coordination": 2.7, "mean_bond_length_angstrom": 2.414, "formation_energy_ev_per_atom": -0.159, "static_dielectric_constant": 10.297, "refractive_index": 2.693, "tauc_gap_ev": 1.5, "bulk_modulus_gpa": 13.066, "shear_modulus_gpa": 7.054, "electronic_dielectric_constant": 6.888, "hse06_gap_between_levels_at_gamma_ev": 1.271, "failures": [], "structure_from_the_learned_potential": {"cubic_cell_side_angstrom": 14.478, "positions_angstrom": {"Ge": [[1.686, 5.703, 4.138], [4.811, 8.15, 5.501], [8.199, 8.5, 12.061], [4.876, 7.938, 9.771], [12.614, 6.257, 9.255], [3.156, 0.137, 1.612], [0.409, 0.841, 11.414], [6.773, 10.951, 10.036], [10.539, 2.506, 0.396], [4.665, 1.993, 6.804], [4.985, 1.382, 10.139], [14.159, 4.2, 6.692], [12.011, 11.414, 5.099], [3.802, 8.041, 1.127], [9.591, 11.221, 3.149], [3.061, 2.474, 13.217], [1.075, 13.09, 9.357], [9.691, 13.473, 0.536], [7.232, 8.396, 2.648], [5.999, 5.192, 12.598], [10.6, 4.795, 6.836], [6.667, 3.074, 9.799], [8.148, 3.952, 12.779], [0.398, 8.78, 0.066], [14.323, 9.037, 3.079], [12.184, 12.07, 8.623], [9.368, 11.806, 9.961], [8.581, 1.831, 6.265], [6.53, 13.549, 7.392], [9.199, 11.849, 12.429], [1.434, 7.898, 8.075], [3.84, 11.149, 7.587], [8.945, 4.384, 3.518], [10.132, 6.458, 0.699], [1.883, 2.161, 4.371], [0.44, 7.443, 11.811], [5.742, 13.427, 0.28]], "Se": [[14.261, 11.116, 9.271], [10.735, 10.207, 8.783], [3.974, 3.182, 4.926], [5.188, 14.464, 5.707], [13.567, 4.047, 8.963], [1.896, 13.467, 11.559], [7.122, 10.699, 12.787], [1.898, 6.606, 10.189], [8.15, 2.581, 0.251], [8.134, 2.166, 3.955], [12.848, 9.22, 1.23], [10.851, 11.594, 14.161], [5.477, 5.071, 10.28], [12.45, 5.282, 5.467], [8.657, 14.15, 13.017], [13.113, 0.583, 12.94], [3.236, 2.136, 8.699], [3.471, 12.519, 0.663], [11.789, 12.133, 2.878], [1.851, 9.703, 1.799], [12.662, 6.748, 11.547], [14.19, 0.553, 9.145], [10.284, 6.082, 8.785], [1.524, 2.983, 11.48], [5.474, 9.706, 1.781], [11.162, 0.563, 1.56], [9.786, 10.591, 5.45], [10.986, 13.608, 9.942], [7.122, 8.565, 5.016], [5.961, 13.768, 9.69], [1.694, 5.494, 6.553], [9.962, 5.446, 12.921], [13.451, 7.956, 7.926], [12.491, 13.208, 6.53], [7.381, 8.59, 9.62], [6.205, 7.449, 13.196], [1.962, 14.387, 3.678], [10.562, 2.471, 7.329], [4.752, 6.845, 7.442], [0.85, 6.539, 14.001], [14.299, 6.683, 3.099], [14.025, 10.097, 5.175], [5.32, 0.987, 1.694], [6.272, 11.23, 7.166], [1.639, 1.389, 0.277], [4.936, 1.154, 12.504], [6.775, 3.226, 7.329], [8.12, 12.919, 2.307], [0.555, 9.771, 12.427], [8.899, 5.711, 5.47], [2.629, 13.204, 7.541], [8.756, 14.0, 6.755], [8.755, 2.745, 10.793], [1.359, 3.779, 2.727], [9.298, 9.241, 1.859], [0.22, 1.97, 6.048], [3.6, 10.162, 9.671]], "Te": [[4.145, 4.554, 14.293], [3.111, 10.075, 5.34], [4.107, 6.521, 3.499], [11.275, 4.306, 2.176], [11.943, 2.914, 12.721], [7.546, 5.815, 1.709]]}}, "structure_relaxed_by_dft": {"cubic_cell_side_angstrom": 14.547, "positions_angstrom": {"Ge": [[1.682, 5.788, 4.158], [4.917, 8.108, 5.464], [8.142, 8.428, 12.033], [5.016, 7.932, 9.699], [12.757, 6.374, 9.115], [3.226, 0.258, 1.59], [0.342, 0.948, 11.44], [6.909, 11.045, 10.16], [10.529, 2.577, 0.309], [4.801, 2.102, 6.834], [4.922, 1.319, 10.165], [14.323, 4.129, 6.739], [12.002, 11.624, 5.061], [3.922, 8.217, 1.158], [9.575, 11.364, 3.07], [2.993, 2.621, 13.258], [1.076, 13.186, 9.375], [9.758, 13.555, 0.37], [7.297, 8.482, 2.597], [5.918, 5.277, 12.65], [10.665, 4.651, 6.801], [6.643, 3.011, 9.826], [8.095, 4.087, 12.872], [0.405, 8.856, 0.059], [14.433, 9.19, 3.12], [12.328, 12.052, 8.633], [9.544, 11.742, 9.988], [8.775, 1.649, 6.803], [6.304, 13.565, 7.818], [9.428, 11.753, 12.458], [1.677, 7.893, 8.114], [3.753, 11.161, 7.529], [8.673, 3.591, 3.479], [9.98, 6.409, 0.981], [2.003, 2.231, 4.403], [0.42, 7.458, 11.842], [5.834, 13.767, 0.179]], "Se": [[14.42, 11.15, 9.29], [10.856, 10.19, 8.675], [4.158, 3.187, 4.855], [5.359, 0.023, 5.925], [13.737, 4.155, 9.016], [1.84, 13.642, 11.6], [7.216, 10.724, 12.744], [1.992, 6.643, 10.322], [8.142, 2.51, 0.105], [8.877, 1.28, 4.557], [12.973, 9.387, 1.268], [11.027, 11.668, 14.258], [5.228, 4.858, 10.405], [12.57, 4.984, 5.427], [8.825, 14.103, 12.823], [13.079, 0.717, 12.915], [3.276, 2.232, 8.659], [3.646, 12.72, 0.611], [11.789, 12.254, 2.81], [1.878, 9.809, 1.782], [12.708, 6.825, 11.434], [14.225, 0.555, 9.159], [10.454, 6.26, 8.543], [1.47, 3.096, 11.499], [5.553, 9.9, 1.854], [11.152, 0.606, 1.432], [9.749, 10.878, 5.413], [11.245, 13.505, 10.122], [7.208, 8.53, 5.001], [5.3, 13.558, 9.985], [1.774, 5.444, 6.528], [9.928, 5.549, 13.142], [13.73, 8.024, 7.816], [12.54, 13.321, 6.598], [7.486, 8.705, 9.519], [5.951, 7.616, 12.944], [2.028, 14.542, 3.643], [10.705, 2.502, 7.845], [4.885, 6.806, 7.403], [0.749, 6.587, 14.067], [14.354, 6.835, 3.187], [14.097, 10.383, 5.134], [5.381, 1.142, 1.702], [6.152, 11.33, 7.094], [1.642, 1.455, 0.258], [4.928, 1.403, 12.549], [6.883, 3.336, 7.395], [8.105, 12.998, 2.082], [0.529, 9.805, 12.465], [8.927, 5.224, 5.345], [2.541, 13.232, 7.479], [8.498, 14.31, 8.232], [8.744, 2.984, 10.838], [1.291, 3.843, 2.812], [9.408, 9.305, 1.893], [0.494, 1.911, 6.195], [3.396, 9.99, 9.518]], "Te": [[4.084, 4.667, 14.397], [3.078, 9.945, 5.314], [4.122, 6.516, 3.453], [11.143, 4.212, 2.222], [11.903, 3.09, 12.721], [7.363, 6.018, 1.762]]}}, "run_times": ["melt and quench on a learned NEP in LAMMPS, and an anneal on PET-MAD-S 1.6, 6 runs (100 atoms): 1,077 to 1,268 s each on 4 vCPUs (AMD EPYC).", "r²SCAN+rVV10 relaxation in VASP, 6 runs (100 atoms): 302 to 1,131 s each on 16 vCPUs (AMD EPYC).", "r²SCAN response to a field in VASP, 4 runs (100 atoms): 936 to 2,833 s each on 16 vCPUs (AMD EPYC, Intel Xeon).", "r²SCAN+rVV10 force constants in VASP, 4 runs (100 atoms): 511 to 644 s each on 16 vCPUs (AMD EPYC).", "r²SCAN+rVV10 elastic constants in VASP, 6 runs (100 atoms): 714 to 2,853 s each on 16 vCPUs (AMD EPYC).", "HSE06 levels in VASP, 4 runs (100 atoms): 170 to 334 s each on 16 vCPUs (AMD EPYC, Intel Xeon).", "r²SCAN optical spectrum in VASP, 4 runs (100 atoms): 442 to 836 s each on 16 vCPUs (AMD EPYC)."]}